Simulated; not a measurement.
{"formula": "YbSiN2", "space_group": "P2_1/c", "property": "effective masses", "method": {"name": "r²SCAN without spin–orbit coupling or phonons, as the bare bands' conductivity masses, averaged over each edge's carriers at 300 K", "program": "The DFT code and BoltzTraP2 26.3.1"}, "notes": ["A carrier's mass is the harmonic mean over directions.", "The distance to the next band is the least at one k-point, among the states within 0.1 eV of the edge.", "Spin–orbit coupling on its heavy atoms can change the masses markedly.", "Values are capped at 50 mₑ. A heavier mass is only rough, and the interpolation's noise can make it far too light.", "r²SCAN puts ytterbium's filled 4f states too high, so the holes here may be theirs where a real crystal's aren't.", "Coordinates of k are in the reciprocal axes of the conventional cell.", "The remaining notes are on the crystal's structure and ground state.", "r²SCAN binds trivalent Yb too weakly, by about 0.6 eV for each Yb atom beyond its usual error, and divalent YbCl₂ by 0.4, in our tests against measurement.", "r²SCAN puts ytterbium's filled 4f states too high, so the real gap may be much wider than r²SCAN's.", "With spin–orbit coupling a gap in r²SCAN is usually too narrow, so it needn't be nearer the real one than the gap without."], "caution": "Some of these results are doubtful; see the notes after them.", "values": {"electron_mass_mₑ": 0.46, "electron_masses_by_direction_mₑ": {"at 3° from a": 0.43, "at 3° from the normal to the ab plane": 0.46, "along b": 0.48}, "electron_density_of_states_mass_mₑ": 0.46, "effective_density_of_conduction_states_at_300_K_per_cm3": 7.8e+18, "conduction_bottom_at": "Γ", "distance_to_the_next_conduction_band_eV": 0.42, "hole_mass_mₑ": "over 50", "hole_masses_by_direction_mₑ": {"at 12° from c": "over 50", "along b": "over 50", "at 12° from the normal to the bc plane": "over 50"}, "hole_density_of_states_mass_mₑ": "over 50", "valence_top_at": "near k = (0, 0.28, 0)", "distance_to_the_next_valence_band_eV": 0.0}, "structure": {"cell": {"a": 5.567, "b": 7.211, "c": 5.359, "beta": 111.35}, "sites": [["Yb", "4e", 0.1548, 0.0922, 0.3204], ["Si", "4e", 0.4007, 0.6425, 0.404], ["N", "4e", 0.2712, 0.0782, 0.9338], ["N", "4e", 0.308, 0.6831, 0.0659]], "relaxed_in": "r²SCAN", "starting_structure": "a guess, made by putting other elements into another crystal's structure, and relaxing or resizing it with learned potentials"}, "ground_state": {"method": "r²SCAN", "program": "dft", "energy_above_hull_meV_per_atom": 86, "magnetic_order": "none"}, "notes_on_the_results": {"notes": ["The valence band comes within 0.02 eV of its top at Γ too.", "Holes, whose edge lies at a point near k = (0, 0.28, 0): 130 mₑ at 12° from c, 150 along b and 190 at 12° from the normal to the bc plane, with a harmonic mean of 150. Their band comes within 0.02 eV of that edge at Γ, where the gap counts as direct. Their density-of-states mass, with all bands and valleys, is 64 mₑ. At the edge's own wavevector, the next band lies 0.03 eV lower. Among the states within 0.1 eV of the edge, that vertical distance falls to zero.", "The gap of these bands, 0.91 eV, is well under HSE06's, 2.76, so their edges may be other states than the real ones, or have other shapes."], "on_the_method": {"known_error": "We have no test on bands as narrow as its holes', whose masses depend strongly on the functional, and whose real carriers often hop as small polarons."}}, "run_times": {"this_property": ["r²SCAN single point with band energies, 5 runs (16 atoms, 120 k-points): from 17 s (bands at 87 k-points) to 34 s (bands at 320 k-points) on 16 vCPUs (Intel Xeon), summing to 1.9 min.", "BoltzTraP2, band interpolation and Boltzmann transport (16 atoms, 30 bands, 609 irreducible k-points): 15 s on 4 vCPUs (AMD EPYC).", "Together these used 32 vCPU-minutes."]}}